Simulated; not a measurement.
{"formula": "Pd9PtAu2", "space_group": "P4/mmm", "property": "plasma frequency and Fermi velocity", "method": {"name": "r²SCAN", "program": "The DFT code and BoltzTraP2 26.3.1", "known_error": "In our tests on 28 metals, its plasma frequencies missed the measured ones by 13% in the median and were mostly too high, most of all in the magnets Fe and FeSn, at 1.7 and 2.6 times the measured."}, "notes": ["BoltzTraP2 interpolated the bands from 13311 irreducible k-points. The sums over the Fermi surface are at 300 K, without spin–orbit coupling. The plasma frequency is Drude's, unscreened. All electrons are taken to have one mean free path λ, which isn't calculated. Correlations that make electrons heavier are left out.", "These are the figures of the magnetic order that is given, and can change much with that order.", "The remaining notes are on the crystal's structure and ground state.", "The magnetic orders were compared without spin–orbit coupling, which is strong on Pt, and can change which is lowest."], "caution": "The crystal's structure or ground state is in some doubt; see the notes after the results.", "structure": {"cell": {"a": 3.948, "c": 11.845}, "sites": [["Pd", "1a", 0, 0, 0], ["Pd", "2e", 0, 0.5, 0.5], ["Pd", "2g", 0, 0, 0.3317], ["Pd", "4i", 0, 0.5, 0.1629], ["Pt", "1c", 0.5, 0.5, 0], ["Au", "2h", 0.5, 0.5, 0.3316]], "relaxed_in": "r²SCAN", "starting_structure": "a calculated one from the Alexandria database"}, "values": {"plasma_frequency_eV": 5.43, "rms_fermi_velocity_1e5_m_per_s": 3.65, "resistivity_times_mean_free_path_1e-16_ohm_m2": 8.31, "lowest_plasma_frequency_eV": 5.27, "highest_plasma_frequency_eV": 5.51, "resistivity_times_mean_free_path_along_best_axis_1e-16_ohm_m2": 7.98, "resistivity_times_mean_free_path_along_worst_axis_1e-16_ohm_m2": 9.05, "spin_polarisation_of_current_percent": 18}, "ground_state": {"method": "r²SCAN", "program": "dft", "energy_above_hull_meV_per_atom": 6, "magnetic_order": "ferromagnetic"}, "notes_on_the_results": {"notes": ["The plasma frequency is 5.51 eV in the ab plane and 5.27 along c, with a root mean square of 5.43.", "The resistivity times λ is 7.98 × 10⁻¹⁶ Ω m² in the ab plane and 9.05 along c, with a harmonic mean of 8.31.", "The mean plasma frequency is 4.17 eV for the majority spin and 3.48 eV for the minority spin, which add in squares. In these sums the two spins have 0.30 and 1.00 states per eV and atom, with root-mean-square velocities of 5.81 and 2.67 × 10⁵ m/s. With one relaxation time, the current's spin polarisation is 18%, in favour of the majority spin.", "The remaining notes are on the crystal's structure and ground state.", "DFT often gives a metal weak moments that the real one lacks, so this one's may not be real."]}, "run_times": {"this_property": ["r²SCAN single point with band energies, 73 runs (12 atoms, 486 k-points, spin-polarised): from 19 s (bands at 56 k-points) to 68 s (bands at 320 k-points) on 16 vCPUs (AMD EPYC), summing to 60 min.", "BoltzTraP2, band interpolation and Boltzmann transport, 5 runs (12 atoms): from 20 s (33 bands, 56 irreducible k-points) to 55 s (33 bands, 1,800 irreducible k-points) on 4 vCPUs (AMD EPYC), summing to 2.7 min.", "BoltzTraP2, band interpolation and Boltzmann transport, 2 runs (12 atoms, 33 bands): 3.0 min (5,000 irreducible k-points) and 18 min (13,311 irreducible k-points) on 32 vCPUs (AMD EPYC).", "Together these used 27 vCPU-hours."]}}